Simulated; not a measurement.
{"formula": "AgMgF3", "space_group": "R-3c", "property": "Seebeck coefficient against doping and temperature", "of": {"carriers": "electrons"}, "method": {"name": "Boltzmann equation at a constant relaxation time, on r²SCAN's bands with spin–orbit coupling", "program": "The DFT code and BoltzTraP2 26.3.1", "known_error": "In our only tests with gaps over 1 eV in r²SCAN, on three oxides and TiCoSb, whose gaps reach 2.2 eV, it fell short of all 14 measured coefficients, typically by a third."}, "notes": ["BoltzTraP2 interpolated the bands from 88 k-points that symmetry leaves distinct, and misses further points near the edges by about 1 meV.", "Each mass is that of one parabolic band with as many electrons and the same conductivity or Seebeck coefficient.", "The values without an axis are for grains of all orientations side by side.", "While one sign of carrier conducts, the coefficient depends on how the relaxation time changes with energy, and not on its length. The second set of values has scattering in proportion to the density of states, which in doped crystals missed measurements by more, nearly always falling short, and sometimes had the wrong sign.", "The highest power factor is sought among the dopings of 10¹⁷ to 10²¹ per cm³ that give the coefficient the carriers' own sign, and leave the Fermi level within 0.5 eV of the gap.", "Doping only moves the Fermi level in the static crystal's bands, which is crude at 10²¹ per cm³. Phonon drag and polarons are left out, and whether the crystal can be so doped or so heated isn't calculated.", "The remaining notes are on the crystal's structure and ground state.", "r²SCAN puts Cu's and Ag's filled d levels too high, so such a compound's gap is typically 1 to 2 eV too narrow, and can close."], "caution": "Some of these results are doubtful; see the notes after them.", "values": {"net_doping_per_cm3": [1e+18, 1e+19, 1e+20, 1e+21], "seebeck_coefficient_microvolt_per_K": {"300 K": [-402, -211, -67, null], "600 K": [-491, -296, -122, null], "900 K": [-544, -348, -164, null]}, "seebeck_coefficient_with_scattering_by_density_of_states_microvolt_per_K": {"300 K": [-353, -169, -44, null], "600 K": [-444, -250, -88, null], "900 K": [-496, -300, -124, null]}, "seebeck_coefficient_by_axis_microvolt_per_K": {"a": {"300 K": [-401, -211, -67, null], "600 K": [-491, -296, -122, null], "900 K": [-544, -347, -164, null]}, "c": {"300 K": [-402, -211, -67, null], "600 K": [-491, -296, -122, null], "900 K": [-545, -348, -164, null]}}, "conductivity_over_relaxation_time_1e18_per_ohm_m_s": {"300 K": [0.057, 0.57, 5.5, null], "600 K": [0.056, 0.56, 5.5, null], "900 K": [0.055, 0.55, 5.4, null]}, "conductivity_over_relaxation_time_by_axis_1e18_per_ohm_m_s": {"a": {"300 K": [0.058, 0.58, 5.6, null], "600 K": [0.057, 0.57, 5.6, null], "900 K": [0.056, 0.56, 5.5, null]}, "c": {"300 K": [0.055, 0.55, 5.3, null], "600 K": [0.054, 0.54, 5.3, null], "900 K": [0.053, 0.53, 5.2, null]}}, "fermi_level_above_the_conduction_band_bottom_eV": {"300 K": [-0.05, 0.01, 0.15, null], "600 K": [-0.17, -0.04, 0.14, null], "900 K": [-0.3, -0.11, 0.12, null]}, "conductivity_mass_in_electron_masses": {"300 K": [0.49, 0.5, 0.51, null], "600 K": [0.5, 0.5, 0.51, null], "900 K": [0.51, 0.51, 0.52, null]}, "seebeck_mass_in_electron_masses": {"300 K": [0.49, 0.49, 0.49, null], "600 K": [0.49, 0.49, 0.5, null], "900 K": [0.49, 0.5, 0.5, null]}, "highest_power_factor_over_relaxation_time_1e10_W_per_m_K2_s": {"300 K": 2.9, "600 K": 8.2, "900 K": 15}, "doping_at_that_power_factor_per_cm3": {"300 K": 3e+19, "600 K": 9e+19, "900 K": 2e+20}, "seebeck_coefficient_at_that_power_factor_microvolt_per_K": {"300 K": -128, "600 K": -132, "900 K": -132}, "gap_of_these_bands_eV": 2.63}, "structure": {"cell": {"a": 5.527, "c": 13.507}, "sites": [["Ag", "6a", 0, 0, 0.25], ["Mg", "6b", 0, 0, 0], ["F", "18e", 0.4398, 0, 0.25]], "relaxed_in": "r²SCAN", "starting_structure": "a calculated one from the Materials Project"}, "ground_state": {"method": "r²SCAN", "program": "dft", "energy_above_hull_meV_per_atom": 0, "magnetic_order": "none"}, "notes_on_the_results": {"notes": ["The bands have a gap of 2.63 eV, against a gap of 2.76 eV without spin–orbit coupling.", "Within 0.3 eV of their bottom, the conduction bands have minima at Γ (one valley).", "A null Seebeck coefficient at one doping is where the Fermi level would lie over 0.5 eV beyond the gap, which wasn't calculated.", "The remaining notes are on the crystal's structure and ground state.", "Learned potentials relaxed some other structures of this formula and put them higher, and DFT didn't calculate them, so one may still be lower."]}, "run_times": {"this_property": ["r²SCAN+SOC single point with band energies, 3 runs (10 atoms, 4×4×4 k-mesh): from 6 s (bands at 44 k-points) to 12 s (bands at 62 k-points) on 16 vCPUs (AMD EPYC), summing to 25 s.", "BoltzTraP2, band interpolation and Boltzmann transport (10 atoms, 11 bands, 88 irreducible k-points): 10 s on 4 vCPUs (Intel Xeon).", "BoltzTraP2, band interpolation and search for valleys (10 atoms, 11 bands, 88 irreducible k-points): 3 s on 4 vCPUs (Intel Xeon).", "Together these used 7.5 vCPU-minutes."]}}